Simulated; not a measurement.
{"formula": "CaMoSiO5", "space_group": "C2/c", "property": "lattice thermal conductivity", "of": {"temperature_K": 300}, "method": {"name": "the phonons' Boltzmann equation with three-phonon, four-phonon and isotope scattering but none by spins, and wave-like tunnelling between branches, on forces from r²SCAN+U", "program": "The DFT code, phono3py 4.13 and FourPhonon 1.3, with our own scripts for the force constants", "known_error": "Our test against measurement left out runs that failed such a check."}, "notes": ["The crystal is taken as perfectly ordered, and any mixing of its elements on one kind of site, as in a solid solution, would usually lower the conductivity, and greatly if their masses differ widely.", "The forces are those of the antiferromagnetic state that was calculated, at 0 K. Heat that the spins carry is left out, and so is their scattering of phonons. That scattering would lower the lattice's part, above all where the spins are disordered. In our test at 300 K, MnF₂, MnO and MnTe, and NiO and Fe₂O₃ with a U, came out at 0.7 to 1.4 times their measured conductivities, but Cr₂O₃ at 3.4 times.", "An element's sites are numbered in the order in which the structure lists them.", "Wavevectors q are in the reciprocal axes of the conventional cell. After ≡ comes the shortest equivalent one.", "The remaining notes are on the crystal's structure and ground state.", "The gap in r²SCAN+U may be too narrow, but a U on Mo or W can also open a gap in a crystal that is really a metal.", "r²SCAN+U can choose the wrong magnetic order, or give one to a crystal that really has none."], "caution": "Some of these results are doubtful; see the notes after them.", "structure": {"cell": {"a": 6.664, "b": 8.866, "c": 7.207, "beta": 114.07}, "sites": [["Ca", "4e", 0, 0.3335, 0.25], ["Mo", "4a", 0, 0, 0], ["Si", "4e", 0, 0.681, 0.25], ["O", "4e", 0, 0.0755, 0.25], ["O", "8f", 0.109, 0.2167, 0.6261], ["O", "8f", 0.1786, 0.4346, 0.9099]], "relaxed_in": "r²SCAN+U (U = 2.7 eV on Mo)", "starting_structure": "a calculated one from the Alexandria database"}, "values": {"conductivity_W_per_m_K": null}, "ground_state": {"method": "r²SCAN+U", "program": "dft", "energy_above_hull_meV_per_atom": 18, "magnetic_order": "antiferromagnetic"}, "notes_on_the_results": {"notes": ["Those differ slightly, which adds to the error of any difference between the runs, and can by itself fail a check.", "The conductivity isn't settled, since the fitted force constants miss the cubic forces by 35.5%, where the limit is 25%. That is a failure of the fit, which in a magnet or a metal can come of the electrons changing their state as the atoms move.", "The solution itself came to 2.16 W/(m K), as a mean over directions. That and the figures below may be far off, and count as no values. The force constants were fitted to the forces in 46 randomly displaced supercells, with Born charges found by perturbation theory with PBEsol+U, on the crystal as relaxed in that, with a U of 4.38 eV on Mo.", "By direction, the solution came to 1.98 W/(m K) along a, 2.10 along b and 2.24 along c, and its principal values are 1.95, 2.10 and 2.43. The lowest lies 14° from a.", "The heat capacity is 2.45 MJ/(m³ K). In displacements as large as classical thermal motion's, the cubic forces are 15% of the harmonic ones. The strongest bonds set that figure, which says little of a loosely held atom. Over all the modes, most of which carry little heat, the phonons' widths are on average 6.1% of their frequencies. Four-phonon collisions make 16% of the scattering of those that carry the heat.", "Half of the heat is carried by phonons below 163 cm⁻¹, and nine tenths below 610, in a spectrum that reaches 992 and whose widest gap runs from 713 to 851. Half is carried by free paths of over 1.8 nm, in modes that hold 5.6% of the heat capacity. Half is carried by phonons that are faster than 2.9 km/s, and half by those that live longer than 0.68 ps. These medians follow whichever modes still carry the heat, so more scattering can raise them.", "By frequency, in steps of 100 cm⁻¹ from zero, the shares of the heat are 32, 25, 15, 9, 4, 5 and 9%, with 2% above 700. By branch, counted from the lowest at each wavevector, the first 6 carry 5, 10, 8, 7, 12 and 3%, and the other 42 together 55%.", "These are the 8 modes with the largest shares of the heat on this mesh of 490 wavevectors, each with its number of equivalent wavevectors, its frequency, speed and lifetime, and their joint share: branch 5 at q = (0, 1/5, 0), ×2, 66 cm⁻¹, 8.5 km/s, 6.8 ps, 5.4%; branch 2 at q = (0, 0, 1/7), ×2, 32 cm⁻¹, 5.0 km/s, 13 ps, 3.1%; branch 2 at q = (1/7, 0, −1/7), ×2, 38 cm⁻¹, 5.6 km/s, 7.2 ps, 2.4%; branch 2 at q = (0, 1/5, 1/7), ×4, 40 cm⁻¹, 3.5 km/s, 6.0 ps, 1.3%; branch 1 at q = (1/7, 0, 0), ×2, 25 cm⁻¹, 3.0 km/s, 9.1 ps, 0.9%; branch 2 at q = (0, 1/5, 0), ×2, 25 cm⁻¹, 3.2 km/s, 7.3 ps, 0.8%; branch 3 at q = (1/7, 0, −1/7), ×2, 50 cm⁻¹, 5.9 km/s, 2.3 ps, 0.8%; branch 5 at q = (1/7, 1/5, 0), ×4, 86 cm⁻¹, 7.0 km/s, 0.91 ps, 0.8%. The modes nearest Γ also stand for the longer waves that the mesh misses, so their shares, and those of the lowest frequencies, depend on the mesh. The four-phonon rates are sampled at random, so the lifetime and share of a mode that is scattered mostly that way can be far off.", "It would be 21% higher without four-phonon scattering, the same with one isotope of each element, and 1% lower by relaxation times, which treat every collision as resisting the flow. Tunnelling between modes gives 29% of it, or 0.62 W/(m K), which is left out of the shares of the heat above. Our own correction for the longest sound waves, which phono3py's mesh samples poorly, gives 6% of the conductivity. In grains of 100 nm, whose walls scatter every phonon, it is 2.04 W/(m K), or 94% as much. That includes 0.62 W/(m K) of tunnelling, which was calculated again with the walls' scattering added to the modes' widths. Of the heat in those grains, tunnelling aside, half is carried below 179 cm⁻¹ and nine tenths below 617, and the lowest three branches carry 21%. With tunnelling, the conductivity within such a grain is 1.87 W/(m K) along a, 1.95 along b and 2.17 along c. Tunnelling isn't calculated again for the mean values without four-phonon scattering and with one isotope of each element, but is held at 0.62 W/(m K).", "By the fitted force constants, the lowest optical mode at Γ is 40 cm⁻¹, moving the atoms mostly along c, with 80% of its kinetic energy on Ca and 19% on O (13% on O3); and the lowest mode of the waves that double the cell, at the zone-boundary point q = (1, 0, 0) ≡ (0, 1, 0), is 38 cm⁻¹, moving the atoms mostly along c, with 88% of its kinetic energy on Ca and 11% on O. Under 40 cm⁻¹ the fit can be off by tens of cm⁻¹, and can hide a weak instability. A mode can be low because its atoms are heavy, so these shares needn't show which atom is held most loosely.", "At 300 K its phonons are strongly damped. Heat then also shifts their frequencies, which is left out, and can change the value by a third or more.", "A separate calculation of its harmonic spectrum, by frozen waves, found no imaginary mode at its own wavevectors."]}, "run_times": {"this_property": ["Drawing of randomly displaced supercells: 3 s on 4 vCPUs (AMD EPYC).", "r²SCAN+U single point, 48 runs (spin-polarised): from 64 s (96 atoms, 6 k-points) to 12 min (160 atoms, 16 k-points) on 16 vCPUs (AMD EPYC), summing to 3.4 h.", "r²SCAN+U single point, 2 runs (spin-polarised): 35 min (128 atoms, 16 k-points) and 61 min (160 atoms, 12 k-points) on 16 vCPUs (AMD EPYC).", "PBEsol+U single point, 2 runs (32 atoms, 24 k-points, spin-polarised): 14 to 21 s each on 4 vCPUs (AMD EPYC).", "PBEsol+U single point (32 atoms, 120 k-points, spin-polarised): 23 s on 16 vCPUs (AMD EPYC).", "PBEsol+U search for the lowest filling of the orbitals (32 atoms, 8 k-points, spin-polarised, light settings): 86 s on 4 vCPUs (AMD EPYC).", "PBEsol+U relaxation (32 atoms, 24 k-points, spin-polarised, 5 steps): 16 s on 16 vCPUs (AMD EPYC).", "PBEsol+U single point with band energies, 3 runs (32 atoms, 120 k-points, spin-polarised): from 23 s (bands at 15 k-points) to 48 s (bands at 87 k-points) on 16 vCPUs (AMD EPYC), summing to 1.7 min.", "PBEsol+U DFPT permittivity and Born charges with their ground state (32 atoms, 60 k-points, further k-points of its own for the field's response, spin-polarised): 4.3 min on 16 vCPUs (AMD EPYC).", "phono3py and FourPhonon, phonon Boltzmann transport with three-phonon scattering and randomly sampled four-phonon processes, after a fit of force constants to given forces (16 atoms, 490 three-phonon q-points): 7.2 min on 16 vCPUs (AMD EPYC).", "Together these used 84 vCPU-hours."]}}